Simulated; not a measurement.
{"formula": "Rb2ThF6", "space_group": "P-62m", "property": "Seebeck coefficient against doping and temperature", "of": {"carriers": "electrons"}, "method": {"name": "Boltzmann equation at a constant relaxation time, on HSE06's bands with spin–orbit coupling, as our own script fitted them to its levels and r²SCAN's", "program": "The DFT code and BoltzTraP2 26.3.1", "known_error": "In our only tests with gaps over 1 eV in r²SCAN, on three oxides and TiCoSb, whose gaps reach 2.2 eV, it fell short of all 14 measured coefficients, typically by a third."}, "notes": ["BoltzTraP2 interpolated the bands from 71 k-points that symmetry leaves distinct, and misses further points near the edges by about 5 meV.", "Each mass is that of one parabolic band with as many electrons and the same conductivity or Seebeck coefficient.", "The values without an axis are for grains of all orientations side by side.", "While one sign of carrier conducts, the coefficient depends on how the relaxation time changes with energy, and not on its length. The second set of values has scattering in proportion to the density of states, which in doped crystals missed measurements by more, nearly always falling short, and sometimes had the wrong sign.", "The highest power factor is sought among the dopings of 10¹⁷ to 10²¹ per cm³ that give the coefficient the carriers' own sign, and leave the Fermi level within 0.5 eV of the gap.", "Doping only moves the Fermi level in the static crystal's bands, which is crude at 10²¹ per cm³. Phonon drag and polarons are left out, and whether the crystal can be so doped or so heated isn't calculated.", "The remaining notes are on the crystal's structure and ground state.", "The gap of a halide in r²SCAN is typically 25 to 35% too narrow, by our tests."], "caution": "Some of these results are doubtful; see the notes after them.", "values": {"net_doping_per_cm3": [1e+18, 1e+19, 1e+20, 1e+21], "seebeck_coefficient_microvolt_per_K": {"300 K": [-463, -269, -104, -17], "600 K": [-555, -358, -173, -35], "900 K": [-612, -414, -223, -62]}, "seebeck_coefficient_with_scattering_by_density_of_states_microvolt_per_K": {"300 K": [-408, -216, -62, 32], "600 K": [-495, -299, -115, 31], "900 K": [-552, -354, -162, 5]}, "seebeck_coefficient_by_axis_microvolt_per_K": {"a": {"300 K": [-462, -268, -103, -11], "600 K": [-553, -356, -170, -24], "900 K": [-607, -409, -217, -48]}, "c": {"300 K": [-465, -270, -105, -25], "600 K": [-558, -362, -177, -49], "900 K": [-620, -422, -231, -77]}}, "conductivity_over_relaxation_time_1e18_per_ohm_m_s": {"300 K": [0.033, 0.33, 3.0, 15], "600 K": [0.028, 0.28, 2.6, 13], "900 K": [0.021, 0.21, 1.9, 10]}, "conductivity_over_relaxation_time_by_axis_1e18_per_ohm_m_s": {"a": {"300 K": [0.03, 0.3, 2.7, 13], "600 K": [0.025, 0.25, 2.3, 10], "900 K": [0.018, 0.18, 1.7, 8.1]}, "c": {"300 K": [0.04, 0.4, 3.7, 20], "600 K": [0.035, 0.35, 3.2, 17], "900 K": [0.026, 0.26, 2.4, 14]}}, "fermi_level_above_the_conduction_band_bottom_eV": {"300 K": [-0.08, -0.01, 0.09, 0.32], "600 K": [-0.21, -0.09, 0.05, 0.29], "900 K": [-0.38, -0.2, -0.01, 0.24]}, "conductivity_mass_in_electron_masses": {"300 K": [0.85, 0.85, 0.93, 1.9], "600 K": [0.99, 1.0, 1.1, 2.2], "900 K": [1.3, 1.4, 1.5, 2.8]}, "seebeck_mass_in_electron_masses": {"300 K": [0.79, 0.79, 0.81, 0.57], "600 K": [0.81, 0.81, 0.81, 0.59], "900 K": [0.84, 0.84, 0.84, 0.7]}, "highest_power_factor_over_relaxation_time_1e10_W_per_m_K2_s": {"300 K": 3.4, "600 K": 7.8, "900 K": 10}, "doping_at_that_power_factor_per_cm3": {"300 K": 6e+19, "600 K": 1e+20, "900 K": 2e+20}, "seebeck_coefficient_at_that_power_factor_microvolt_per_K": {"300 K": -139, "600 K": -159, "900 K": -178}, "gap_of_these_bands_eV": 8.61}, "structure": {"cell": {"a": 6.854, "c": 3.837}, "sites": [["Rb", "2c", "1/3", "2/3", 0], ["Th", "1b", 0, 0, 0.5], ["F", "3f", 0.2201, 0, 0], ["F", "3g", 0.6657, 0, 0.5]], "relaxed_in": "r²SCAN", "starting_structure": "a measured one from the Crystallography Open Database"}, "ground_state": {"method": "r²SCAN", "program": "dft", "energy_above_hull_meV_per_atom": 0, "magnetic_order": "none"}, "notes_on_the_results": {"notes": ["The bands are r²SCAN's, corrected by a fit to HSE06's own levels at 58 k-points. Near the edges the fit misses a point that is left out of it by about 10 meV, on average.", "The bands have a gap of 8.61 eV, against a gap of 7.08 eV in r²SCAN with spin–orbit coupling. HSE06 places f bands only roughly, so these results would be unreliable if the narrow f bands of Th lay near a band edge, which this calculation doesn't tell.", "Within 0.3 eV of their bottom, the conduction bands have minima at Γ (one valley). Near the valence band's top the fit misses one of HSE06's own levels by 46 meV."]}, "run_times": {"this_property": ["r²SCAN+SOC single point with band energies, 3 runs (9 atoms, 96 k-points): from 10 s (bands at 21 k-points) to 16 s (bands at 74 k-points) on 16 vCPUs (AMD EPYC), summing to 39 s.", "r²SCAN+SOC single point with band energies (9 atoms, 96 k-points, bands at 9 k-points): 28 s on 4 vCPUs (Intel Xeon).", "Gaussian-process model of a hybrid's correction to the bands, 4 runs: 1 to 4 s each on 4 vCPUs (Intel Xeon), summing to 9 s.", "HSE06+SOC single point with band energies, 3 runs (9 atoms, 45 k-points, light settings): from 85 s (bands at 15 k-points) to 2.2 min (bands at 19 k-points) on 16 vCPUs (AMD EPYC), summing to 5.5 min.", "BoltzTraP2, band interpolation and Boltzmann transport (9 atoms, 32 bands, 71 irreducible k-points): 10 s on 4 vCPUs (Intel Xeon).", "BoltzTraP2, band interpolation and search for valleys (9 atoms, 32 bands, 71 irreducible k-points): 2 s on 4 vCPUs (Intel Xeon).", "Together these used 1.7 vCPU-hours."]}}